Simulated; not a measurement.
{"formula": "Gd(NO3)(OH)2", "space_group": "P2_1", "property": "formation and cohesive energy", "units": {"formation energy": "eV per atom", "cohesive energy": "eV per atom"}, "notes": ["The measured volume is a single paper's, mostly at room temperature, and other papers' can differ from it by 1 or 2%.", "These energies are for 0 K, without zero-point motion, and without spin–orbit coupling unless their method names it.", "The starting structure is a measured one from the Crystallography Open Database, with 18 atoms in the primitive cell.", "Each ground state has the lowest of a few collinear magnetic orders, which needn't be the real crystal's.", "A method without structure_from relaxed the crystal itself. Its time sums all of its runs on this crystal, with any search of magnetic orders. A method with structure_from starts from that ground state, whose runs its time leaves out, and so does one with relaxed_again_from, which then relaxes the crystal by its own method. Runs on elements and free atoms, which many crystals share, are mostly left out too. Machines differ, so like runs' times can differ severalfold. K-points are counted before symmetry."], "calculated": {"the local density approximation": [{"method": "LDA", "program": "our DFT code", "notes": ["Its PAW files were made for PBE, and in tests two programs' LDA formation energies typically differed by 0.01 eV per atom, and by 0.02 in oxides."], "values": {"formation energy": -1.85}, "volume_above_measured_percent": -8.6, "magnetic_order": "antiferromagnetic", "vCPU_hours": 1.9, "longest_run": "Our DFT code, LDA single point with band energies (36 atoms, 120 k-points, bands at 140 k-points, spin-polarised): 2.0 min on 16 vCPUs (Intel Xeon)", "notes_on_the_results": {"notes": ["Its formation energy is from hcp Gd (space group P6_3/mmc, antiferromagnetic in LDA, unlike the real metal), N₂ molecules, H₂ molecules and O₂ molecules."]}}], "GGAs": [{"method": "BLYP", "program": "our DFT code", "values": {"formation energy": -1.448}, "volume_above_measured_percent": 10.1, "magnetic_order": "antiferromagnetic", "vCPU_hours": 1.3, "longest_run": "Our DFT code, BLYP single point with band energies (36 atoms, 96 k-points, bands at 131 k-points, spin-polarised): 98 s on 16 vCPUs (Intel Xeon)", "notes_on_the_results": {"notes": ["Its formation energy is from hcp Gd (space group P6_3/mmc, antiferromagnetic in BLYP, unlike the real metal), N₂ molecules, H₂ molecules and O₂ molecules."]}}, {"method": "PBE", "program": "VASP 6.6.1", "values": {"formation energy": -1.491}, "volume_above_measured_percent": 5.7, "magnetic_order": "antiferromagnetic", "notes_on_the_results": {"notes": ["Its formation energy is from hcp Gd (space group P6_3/mmc, antiferromagnetic in PBE, unlike the real metal), N₂ molecules, H₂ molecules and O₂ molecules."]}}, {"method": "PBE", "program": "our DFT code", "values": {"formation energy": -1.488}, "volume_above_measured_percent": 5.5, "magnetic_order": "antiferromagnetic", "vCPU_hours": 1.4, "longest_run": "Our DFT code, PBE single point with band energies (36 atoms, 108 k-points, bands at 38 k-points, spin-polarised): 74 s on 16 vCPUs (Intel Xeon)", "notes_on_the_results": {"notes": ["Its formation energy is from hcp Gd (space group P6_3/mmc, antiferromagnetic in PBE, unlike the real metal), N₂ molecules, H₂ molecules and O₂ molecules."]}}, {"method": "PBEsol", "program": "our DFT code", "values": {"formation energy": -1.601}, "volume_above_measured_percent": -2.2, "magnetic_order": "antiferromagnetic", "vCPU_hours": 1.4, "longest_run": "Our DFT code, PBEsol single point with band energies (36 atoms, 120 k-points, bands at 111 k-points, spin-polarised): 81 s on 16 vCPUs (Intel Xeon)", "notes_on_the_results": {"notes": ["Its formation energy is from hcp Gd (space group P6_3/mmc, antiferromagnetic in PBEsol, unlike the real metal), N₂ molecules, H₂ molecules and O₂ molecules."]}}, {"method": "PBEsol", "program": "VASP 6.6.1", "values": {"formation energy": -1.606}, "volume_above_measured_percent": -2.1, "magnetic_order": "antiferromagnetic", "notes_on_the_results": {"notes": ["Its formation energy is from hcp Gd (space group P6_3/mmc, antiferromagnetic in PBEsol, unlike the real metal), N₂ molecules, H₂ molecules and O₂ molecules."]}}, {"method": "revPBE", "program": "our DFT code", "caution": "Some of these results are doubtful; see the notes after them.", "values": {"formation energy": -1.343}, "volume_above_measured_percent": 14.7, "magnetic_order": "antiferromagnetic", "vCPU_hours": 2.8, "longest_run": "Our DFT code, revPBE single point with band energies (36 atoms, 96 k-points, bands at 107 k-points, spin-polarised): 3.0 min on 16 vCPUs (AMD EPYC)", "notes_on_the_results": {"notes": ["Its relaxation moved far from the starting structure, so its bonding may differ from the real crystal's."]}}, {"method": "RPBE", "program": "our DFT code", "caution": "Some of these results are doubtful; see the notes after them.", "values": {"formation energy": -1.341}, "volume_above_measured_percent": 17.0, "magnetic_order": "antiferromagnetic", "vCPU_hours": 2.0, "longest_run": "Our DFT code, RPBE single point with band energies (36 atoms, 96 k-points, bands at 107 k-points, spin-polarised): 82 s on 16 vCPUs (Intel Xeon)", "notes_on_the_results": {"notes": ["Its relaxation moved far from the starting structure, so its bonding may differ from the real crystal's."]}}], "GGAs with dispersion forces": [{"method": "BEEF-vdW", "program": "VASP 6.6.1", "values": {"formation energy": -1.467}, "volume_above_measured_percent": 8.6, "magnetic_order": "antiferromagnetic, undecided", "notes_on_the_results": {"notes": ["Its formation energy is from hcp Gd (space group P6_3/mmc, antiferromagnetic in BEEF-vdW, unlike the real metal), N₂ molecules, H₂ molecules and O₂ molecules."]}}, {"method": "optB86b-vdW", "program": "VASP 6.6.1", "values": {"formation energy": -1.615}, "volume_above_measured_percent": -1.2, "magnetic_order": "antiferromagnetic", "notes_on_the_results": {"notes": ["Its formation energy is from hcp Gd (space group P6_3/mmc, antiferromagnetic in optB86b-vdW, unlike the real metal), N₂ molecules, H₂ molecules and O₂ molecules."]}}, {"method": "optB88-vdW", "program": "VASP 6.6.1", "values": {"formation energy": -1.63}, "volume_above_measured_percent": -0.3, "magnetic_order": "antiferromagnetic", "notes_on_the_results": {"notes": ["Its formation energy is from hcp Gd (space group P6_3/mmc, antiferromagnetic in optB88-vdW, unlike the real metal), N₂ molecules, H₂ molecules and O₂ molecules."]}}, {"method": "PBE+D3", "program": "our DFT code", "values": {"formation energy": -1.551}, "volume_above_measured_percent": 0.2, "magnetic_order": "antiferromagnetic", "vCPU_hours": 1.5, "longest_run": "Our DFT code, PBE+D3 single point with band energies (36 atoms, 108 k-points, bands at 112 k-points, spin-polarised): 1.7 min on 16 vCPUs (Intel Xeon)", "notes_on_the_results": {"notes": ["Its formation energy is from hcp Gd (space group P6_3/mmc, antiferromagnetic in PBE+D3, unlike the real metal), N₂ molecules, H₂ molecules and O₂ molecules."]}}, {"method": "rev-vdW-DF2", "program": "VASP 6.6.1", "values": {"formation energy": -1.596}, "volume_above_measured_percent": -0.7, "magnetic_order": "antiferromagnetic", "notes_on_the_results": {"notes": ["Its formation energy is from hcp Gd (space group P6_3/mmc, antiferromagnetic in rev-vdW-DF2, unlike the real metal), N₂ molecules, H₂ molecules and O₂ molecules."]}}, {"method": "revPBE+D3", "program": "our DFT code", "values": {"formation energy": -1.464}, "volume_above_measured_percent": 1.1, "magnetic_order": "antiferromagnetic", "vCPU_hours": 1.3, "longest_run": "Our DFT code, revPBE+D3 single point with band energies (36 atoms, 108 k-points, bands at 111 k-points, spin-polarised): 82 s on 16 vCPUs (Intel Xeon)", "notes_on_the_results": {"notes": ["Its formation energy is from hcp Gd (space group P6_3/mmc, antiferromagnetic in revPBE+D3, unlike the real metal), N₂ molecules, H₂ molecules and O₂ molecules."]}}, {"method": "rVV10", "program": "VASP 6.6.1", "values": {"formation energy": -1.609}, "volume_above_measured_percent": 0.3, "magnetic_order": "ferromagnetic, undecided", "notes_on_the_results": {"notes": ["Its formation energy is from hcp Gd (space group P6_3/mmc, antiferromagnetic in rVV10, unlike the real metal), N₂ molecules, H₂ molecules and O₂ molecules."]}}, {"method": "vdW-DF-cx", "program": "VASP 6.6.1", "values": {"formation energy": -1.581}, "volume_above_measured_percent": -1.3, "magnetic_order": "antiferromagnetic", "notes_on_the_results": {"notes": ["Its formation energy is from hcp Gd (space group P6_3/mmc, antiferromagnetic in vdW-DF-cx, unlike the real metal), N₂ molecules, H₂ molecules and O₂ molecules."]}}, {"method": "vdW-DF2", "program": "VASP 6.6.1", "values": {"formation energy": -1.564}, "volume_above_measured_percent": 6.8, "magnetic_order": "antiferromagnetic", "notes_on_the_results": {"notes": ["Its formation energy is from hcp Gd (space group P6_3/mmc, antiferromagnetic in vdW-DF2, unlike the real metal), N₂ molecules, H₂ molecules and O₂ molecules."]}}, {"method": "vdW-DF3-opt2", "program": "VASP 6.6.1", "values": {"formation energy": -1.634}, "volume_above_measured_percent": -1.8, "magnetic_order": "antiferromagnetic", "notes_on_the_results": {"notes": ["Its formation energy is from hcp Gd (space group P6_3/mmc, antiferromagnetic in vdW-DF3-opt2, unlike the real metal), N₂ molecules, H₂ molecules and O₂ molecules."]}}], "meta-GGAs": [{"method": "LAK", "program": "VASP 6.6.1", "values": {"formation energy": -1.627}, "volume_above_measured_percent": 0.0, "magnetic_order": "ferromagnetic, undecided"}, {"method": "r²SCAN", "program": "our DFT code", "values": {"formation energy": -1.6, "cohesive energy": 4.68}, "volume_above_measured_percent": -0.5, "magnetic_order": "antiferromagnetic", "vCPU_hours": 2.4, "longest_run": "Our DFT code, r²SCAN single point with band energies (36 atoms, 108 k-points, bands at 112 k-points, spin-polarised): 2.4 min on 16 vCPUs (AMD EPYC)"}, {"method": "r²SCAN", "program": "VASP 6.6.1", "values": {"formation energy": -1.602, "cohesive energy": 4.66}, "volume_above_measured_percent": -0.6, "magnetic_order": "ferromagnetic, undecided"}, {"method": "r²SCAN", "program": "ABINIT 10.8.3", "notes": ["With this program's PAW files, the formation energies of some oxides, nitrides and fluorides lay 0.04 to 0.07 eV per atom from another program's in tests."], "values": {"formation energy": -1.584}, "volume_above_measured_percent": 0.2, "magnetic_order": "ferromagnetic, undecided"}, {"method": "r²SCAN+D3", "program": "our DFT code", "values": {"formation energy": -1.635}, "volume_above_measured_percent": -2.5, "magnetic_order": "antiferromagnetic", "vCPU_hours": 3.2, "longest_run": "Our DFT code, r²SCAN+D3 single point with band energies (36 atoms, 120 k-points, bands at 60 k-points, spin-polarised): 5.2 min on 16 vCPUs (Intel Xeon)"}, {"method": "r²SCAN+D4", "program": "our DFT code", "values": {"formation energy": -1.639}, "volume_above_measured_percent": -2.1, "magnetic_order": "antiferromagnetic", "vCPU_hours": 2.4, "longest_run": "Our DFT code, r²SCAN+D4 single point with band energies (36 atoms, 120 k-points, bands at 45 k-points, spin-polarised): 2.2 min on 16 vCPUs (AMD EPYC)"}, {"method": "r²SCAN+rVV10", "program": "our DFT code", "values": {"formation energy": -1.657, "cohesive energy": 4.77}, "volume_above_measured_percent": -3.2, "magnetic_order": "antiferromagnetic", "vCPU_hours": 2.7, "longest_run": "Our DFT code, r²SCAN+rVV10 single point with band energies (36 atoms, 120 k-points, bands at 111 k-points, spin-polarised): 2.1 min on 16 vCPUs (AMD EPYC)"}], "hybrid functionals": [{"method": "B3LYP", "program": "our DFT code", "values": {"formation energy": -1.532}, "volume_above_measured_percent": 5.6, "magnetic_order": "antiferromagnetic, undecided", "vCPU_hours": 11, "longest_run": "Our DFT code, B3LYP single point (36 atoms, 16 k-points, spin-polarised): 16 min on 16 vCPUs (AMD EPYC)"}, {"method": "HSE06", "program": "our DFT code", "values": {"formation energy": -1.524}, "volume_above_measured_percent": 2.3, "magnetic_order": "antiferromagnetic, undecided", "vCPU_hours": 7.9, "longest_run": "Our DFT code, HSE06 single point (36 atoms, 16 k-points, spin-polarised): 9.2 min on 16 vCPUs (Intel Xeon)"}, {"method": "HSE06+D3", "program": "our DFT code", "values": {"formation energy": -1.574}, "volume_above_measured_percent": -2.6, "magnetic_order": "antiferromagnetic, undecided", "vCPU_hours": 7.7, "longest_run": "Our DFT code, HSE06+D3 single point (36 atoms, 16 k-points, spin-polarised): 5.6 min on 16 vCPUs (Intel Xeon)"}, {"method": "HSEsol", "program": "our DFT code", "values": {"formation energy": -1.618}, "volume_above_measured_percent": -2.9, "magnetic_order": "antiferromagnetic, undecided", "vCPU_hours": 29, "longest_run": "Our DFT code, HSEsol relaxation (36 atoms, 16 k-points, spin-polarised, 11 steps): 57 min on 16 vCPUs (Intel Xeon)"}, {"method": "PBE0", "program": "our DFT code", "values": {"formation energy": -1.528}, "volume_above_measured_percent": 2.1, "magnetic_order": "antiferromagnetic, undecided", "vCPU_hours": 8.4, "longest_run": "Our DFT code, PBE0 single point (36 atoms, 16 k-points, spin-polarised): 7.2 min on 16 vCPUs (Intel Xeon)"}, {"method": "r²SCAN0", "program": "our DFT code", "values": {"formation energy": -1.598}, "volume_above_measured_percent": -1.5, "magnetic_order": "antiferromagnetic, undecided", "vCPU_hours": 9.8, "longest_run": "Our DFT code, r²SCAN0 single point (36 atoms, 16 k-points, spin-polarised): 11 min on 16 vCPUs (AMD EPYC)", "notes_on_the_results": {"notes": ["Its formation energy is from hcp Gd (space group P6_3/mmc, antiferromagnetic in the lowest state that our search found in r²SCAN0, unlike the real metal), N₂ molecules, H₂ molecules and O₂ molecules."]}}, {"method": "r²SCANh", "program": "our DFT code", "values": {"formation energy": -1.599}, "volume_above_measured_percent": -0.9, "magnetic_order": "antiferromagnetic, undecided", "vCPU_hours": 9.0, "longest_run": "Our DFT code, r²SCANh single point (36 atoms, 16 k-points, spin-polarised): 11 min on 16 vCPUs (Intel Xeon)"}]}, "without_a_value": [{"methods": ["AM05 in VASP"], "why": "It ran, and gave no value of this that we count. Its report says: Elemental O couldn't be calculated in AM05, so there is no formation energy."}, {"methods": ["SCAN in VASP"], "why": "Our set-up doesn't run it."}, {"methods": ["revTPSS in VASP"], "why": "Our set-up doesn't run it."}, {"methods": ["MS2 in VASP"], "why": "Our set-up doesn't run it."}, {"methods": ["r²SCAN-L in VASP"], "why": "Our set-up doesn't run it."}, {"methods": ["OFR2 in VASP"], "why": "Our set-up doesn't run it."}]}